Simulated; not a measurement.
{"formula": "NiPd5S", "space_group": "P4/mmm", "property": "relaxed structure and formation energy", "method": {"name": "r²SCAN", "program": "dft", "known_error": "On magnetic metals in our tests, it missed measured formation enthalpies by 0.08 eV per atom and volumes by 2% on average. Its competing phases and elements may have used any of our builds. Put on one zero, their energies agreed within 0.13 meV per atom in nine of ten, but about one magnetic run in fifty ended in another state."}, "notes": ["A learned potential took the relaxation's first steps, and DFT finished it. No distortion of lower symmetry was looked for, except any that an order of spins or orbitals brings, so the crystal may be unstable against one.", "The hull is built from a list of measured and predicted phases of these elements, in the same method. Most of those were relaxed by a learned potential and then loosely by DFT, which in a few left the potential's cell as it was.", "In our tests the cohesive energies of 22 transition metals missed by 0.4 eV per atom on average, and a compound carries its elements' errors in proportion.", "The states at the Fermi level are averaged over about 0.1 eV.", "A label such as Pd1 counts that element's sites, in the structure's order.", "Our list of phases has no other structure of this formula, so none was compared.", "r²SCAN can give a metal moments that are too large, or that the real one lacks, and can choose the wrong order."], "caution": "Some of these results are doubtful; see the notes after them.", "values": {"formation_energy_eV_per_atom": -0.104, "energy_above_hull_meV_per_atom": 61, "cohesive_energy_eV_per_atom": 4.12, "band_gap_eV": 0.0, "states_at_fermi_level_per_eV_per_atom": 0.5, "unenhanced_sommerfeld_coefficient_mJ_per_K2_per_mol_of_atoms": 1.17, "density_g_per_cm3": 9.97, "volume_Å3_per_atom": 14.83, "magnetic_order": "antiferromagnetic", "kind_of_order_is_decided_in_this_method": false, "net_moment_μB_per_formula_unit": 0.0, "dimensions_of_bonding": 3, "is_polar": false, "nearest_neighbours_Å": {"Pd–S": 2.45, "Ni–Pd": 2.74, "Pd–Pd": 2.74}, "neighbours": {"Ni": "12 Pd (8 at 2.74 and 4 at 2.77 Å) [cuboctahedron]", "Pd1": "8 Pd at 2.74 Å and 4 Ni at 2.77 Å [cuboctahedron]", "Pd2": "2 S at 2.45 Å (106° apart), 2 Ni at 2.74 Å and 7 Pd (2 at 2.74, 4 at 2.77 and 1 at 2.95 Å)", "S": "8 Pd at 2.45 Å [SPd₈ cube]"}, "shortest_distances_of_other_pairs_Å": {"Ni–Ni": 3.91}, "lowest_mixture_of_other_formulas": [{"formula": "Pd3S", "space_group": "Cmcm", "share_of_atoms": 0.495, "formation_energy_eV_per_atom": -0.27, "structure_is_from": "the Materials Project"}, {"formula": "NiPd3", "space_group": "P4/mmm", "share_of_atoms": 0.457, "formation_energy_eV_per_atom": -0.023, "structure_is_by_analogy": true}, {"formula": "Ni3S2", "space_group": "R32", "share_of_atoms": 0.048, "formation_energy_eV_per_atom": -0.432, "structure_is_from": "the Materials Project"}], "energy_above_that_mixture_meV_per_atom": 61}, "structure": {"cell": {"a": 3.911, "c": 6.784}, "sites": [["Ni", "1a", 0, 0, 0], ["Pd", "1c", 0.5, 0.5, 0], ["Pd", "4i", 0, 0.5, 0.2826], ["S", "1d", 0.5, 0.5, 0.5]], "relaxed_in": "r²SCAN", "before_relaxation": {"source": "a calculated one from the Alexandria database", "space_group": "P4/mmm", "cell": {"a": 3.933, "c": 6.854}, "sites": [["Ni", "1a", 0, 0, 0], ["Pd", "1c", 0.5, 0.5, 0], ["Pd", "4i", 0, 0.5, 0.2844], ["S", "1d", 0.5, 0.5, 0.5]]}}, "notes_on_the_results": {"notes": ["The formation energy is relative to ferromagnetic fcc Ni, fcc Pd (ferromagnetic in r²SCAN, unlike the real metal; the moments lower that metal by about 10 meV per Pd atom) and orthorhombic S₈.", "The magnetic order is undecided, since the lowest states are too close to rank with confidence.", "In its magnetic order, a distortion strains the crystal by up to 0.9% and shifts atoms by up to 0.02 Å, which is averaged out in the structure that is given."]}, "run_times": {"relaxation_and_ground_state": ["The learned potential PET-OMat, first guess at the structure, which DFT may not use (7 atoms): 11 s on 4 vCPUs (AMD EPYC).", "r²SCAN single point, 9 runs (spin-polarised): from 16 s (14 atoms, 147 k-points, light settings) to 51 s (7 atoms, 810 k-points) on 4 vCPUs, summing to 5.7 min.", "r²SCAN relaxation (7 atoms, 384 k-points, spin-polarised, 6 steps): 57 s on 16 vCPUs (AMD EPYC).", "r²SCAN single point, 2 runs (light settings): 9 s (7 atoms, 294 k-points) and 56 s (14 atoms, 150 k-points, spin-polarised) on 4 vCPUs (Intel Xeon).", "r²SCAN single point, 4 runs (14 atoms, spin-polarised): from 10 s (192 k-points, light settings) to 32 s (450 k-points) on 16 vCPUs, summing to 90 s.", "r²SCAN relaxation, 2 runs (14 atoms, spin-polarised): 28 s (450 k-points, 4 steps) and 36 s (200 k-points, 5 steps) on 16 vCPUs (AMD EPYC).", "r²SCAN single point with band energies (14 atoms, 450 k-points, bands at 210 k-points, spin-polarised): 36 s on 16 vCPUs (AMD EPYC).", "Together these used 94 vCPU-minutes."]}}